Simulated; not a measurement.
{"formula": "Nb6FeAl", "space_group": "Pm-3", "property": "magnetic ordering temperature, exchange couplings and magnons", "method": {"name": "r²SCAN linear response, with a classical Monte Carlo", "program": "The DFT code and UppASD 6.0.2"}, "notes": ["The spins are turned slightly, with all the electrons free to relax, and the energy is mapped on E = −Σ J e·e over pairs of unit vectors, so a positive J favours parallel spins.", "The Curie–Weiss temperature is much rougher than an ordering temperature, and can have the wrong sign where couplings compete.", "A coupling's neighbours are the number of such pairs that an atom of its first site has, on average.", "The remaining notes are on the crystal's structure and ground state.", "r²SCAN puts the magnetic metals Cr, Fe and Co too low in energy beside many of their compounds, so one that has been made can seem unstable, most of all where that element is among its competing phases.", "r²SCAN can give a metal moments that are too large, or that the real one lacks, and can choose the wrong order."], "caution": "Some of these results are doubtful; see the notes after them.", "values": {"neel_temperature_K": 203, "mean_field_temperature_K": 300, "curie_weiss_temperature_K": -467, "model_keeps_the_order": true, "magnon_bandwidth_meV": 66, "mean_spins_by_hirshfeld_partitioning_μB": {"Fe": 2.32}, "chief_couplings": [{"pair": "Fe–Fe", "distance_Å": 5.14, "neighbours": 6, "spins": "opposed", "J_meV": -15.3}, {"pair": "Fe–Fe", "distance_Å": 7.27, "neighbours": 12, "spins": "parallel", "J_meV": -1.1}, {"pair": "Fe–Fe", "distance_Å": 8.9, "neighbours": 8, "spins": "opposed", "J_meV": 0.42}, {"pair": "Fe–Fe", "distance_Å": 11.49, "neighbours": 12, "spins": "opposed", "J_meV": -0.42}, {"pair": "Fe–Fe", "distance_Å": 11.49, "neighbours": 12, "spins": "opposed", "J_meV": -0.3}, {"pair": "Fe–Fe", "distance_Å": 12.59, "neighbours": 24, "spins": "parallel", "J_meV": -0.37}]}, "structure": {"cell": {"a": 5.14}, "sites": [["Nb", "6f", 0.2437, 0, 0.5], ["Fe", "1a", 0, 0, 0], ["Al", "1b", 0.5, 0.5, 0.5]], "relaxed_in": "r²SCAN", "starting_structure": "a calculated one from the Alexandria database"}, "ground_state": {"method": "r²SCAN", "program": "dft", "energy_above_hull_meV_per_atom": 27, "magnetic_order": "antiferromagnetic"}, "notes_on_the_results": {"notes": ["In this calculation it is a metal. The spins of Fe are given the atoms' own moments, by Hirshfeld's partitioning, since the DFT code's figure for the moment that turns with each is much smaller, or of the other sign. The magnons depend on that choice, and are rough.", "All of one atom's couplings add up to: Fe +77.6 meV. In such a sum each counts as positive where it favours this order. The model fades them out between 12 and 24 Å, and each sum is of the faded ones, though the chief couplings are given whole. In the model, parallel spins lie 99 meV per spin above this order, with the structure held.", "In the model this order is stable against every small turn, so no spiral, canting or other order lies lower.", "The magnons are from linear spin-wave theory without anisotropy, and long waves travel at 34 km/s. But the long waves depend too much on distant couplings for that to be given as a value. The higher magnons would be broadened by the electrons' spin flips.", "The response is on a k-mesh of 343 points, with a smearing of 0.1 eV.", "A metal's distant couplings converge slowly. In our test on 142 metals of up to 16 atoms, by the force theorem, a k-mesh 1.5 times as fine, with the couplings faded out by 36 Å, changed the mean-field temperature by a median 1%. It changed those stiffnesses and magnon speeds that we would give as values by a median 3%, and one in ten by over 14%, and it reversed the order's stability against small turns in 9 of the metals."]}, "run_times": {"this_property": ["r²SCAN single point (16 atoms, 4×4×4 k-mesh, spin-polarised, light settings): 10 s on 4 vCPUs (AMD EPYC).", "r²SCAN single point with exchange couplings (16 atoms, 7×7×7 k-mesh, spin-polarised): 6.1 min on 8 vCPUs (Intel Xeon).", "UppASD, classical Heisenberg Monte Carlo temperature scan with the model's ground state and spin waves (2 spins and 436 couplings per cell, supercells of some thousands of spins): 3.9 min on 2 vCPUs (AMD EPYC).", "Together these used 57 vCPU-minutes."]}}